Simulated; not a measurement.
{"formula": "Sr2Cu(SeO3)2Cl2", "space_group": "P2_1/c", "property": "dielectric response", "method": {"name": "r²SCAN finite displacements for the vibrations and the Born charges, by forces and Berry phases, and HSE06 perturbation theory for the electronic permittivity, at 0 K, in its magnetic order and averaged over that order's domains", "program": "dft", "known_error": "In our tests of this method on magnetic insulators in which HSE06 gave a value, most of them with a U, the electronic permittivity was typically 5% from the measured one (12 crystals, whose mean errors reached 10%), and the static one typically 7% (15, many measured at room temperature, whose mean errors reached 21%)."}, "notes": ["Perturbation theory here doesn't take r²SCAN with spin, so the electronic permittivity is HSE06's, on the same structure.", "The indices and the reflectance, at normal incidence, hold well below the gap and above the vibrations, and the polarisability is by Clausius and Mossotti's relation. A single permittivity is a mean over directions, and the single index and the reflectance follow from the mean electronic permittivity. The principal indices are listed lowest first, and the birefringence is their spread.", "Tensors have x along a and y in the plane of a and b, and a Born tensor is that of the atom at its site's listed position, with a row for each direction of the field. An element's sites are numbered in the structure's order.", "The listed frequencies are harmonic, at Γ and transverse, with each degenerate set given once. Stability away from Γ wasn't calculated.", "The remaining notes are on the crystal's structure and ground state.", "r²SCAN binds monovalent Cu in oxides too weakly against divalent Cu and the metal, by about 0.1 eV for each Cu atom in our test against measurement. So it makes Cu₂O unstable against CuO and Cu, though the real one is stable. r²SCAN binds monovalent Cu in halides too weakly against divalent Cu and the metal, by 0.3 to 0.5 eV for each Cu atom in our tests against measurement. So it makes the real CuCl, CuBr and CuI unstable, and halides with less Cu too stable.", "r²SCAN can choose the wrong magnetic order, or give one to a crystal that really has none."], "caution": "The crystal's structure or ground state is in some doubt; see the notes after the results.", "values": {"static_permittivity": 11.5, "electronic_permittivity": 3.34, "ionic_permittivity": 8.15, "refractive_index": 1.83, "principal_refractive_indices": [1.769, 1.827, 1.885], "birefringence": 0.115, "reflectance_below_the_gap": 0.086, "electronic_polarisability_Å3_per_formula_unit": 22.2, "static_permittivity_tensor": [[13.1, 0, 1.76], [0, 12.2, 0], [1.76, 0, 9.16]], "electronic_permittivity_tensor": [[3.55, 0, 0], [0, 3.34, 0], [0, 0, 3.13]], "born_charges_e": [{"site": "Sr", "mean": 2.67, "tensor": [[2.6, -0.13, 0.02], [0, 2.65, 0.01], [-0.05, 0.2, 2.78]]}, {"site": "Cu", "mean": 2.15, "tensor": [[2.67, -0.11, -0.15], [0.03, 1.93, 0.25], [-0.01, 0.06, 1.86]]}, {"site": "Se", "mean": 2.68, "tensor": [[3.4, 0.06, 0.04], [-0.09, 2.95, 0.31], [-0.05, 0.65, 1.69]]}, {"site": "Cl", "mean": -1.31, "tensor": [[-1.37, 0.03, -0.03], [0.03, -1.33, 0.4], [-0.02, 0.21, -1.23]]}, {"site": "O1", "mean": -1.71, "tensor": [[-2.41, -0.87, -0.31], [-0.53, -1.48, -0.14], [0.17, 0.17, -1.25]]}, {"site": "O2", "mean": -1.7, "tensor": [[-1.35, 0.05, 0.23], [0.14, -2.03, -1.01], [0.23, -0.53, -1.71]]}, {"site": "O3", "mean": -1.71, "tensor": [[-2.2, -0.93, 0.13], [-0.57, -1.72, 0.26], [-0.28, -0.21, -1.2]]}], "infrared_active_frequencies_cm-1": [51, 64, 65, 81, 88, 92, 95, 111, 123, 126, 129, 136, 139, 144, 160, 174, 180, 189, 192, 194, 196, 238, 240, 278, 281, 293, 296, 383, 394, 450, 451, 521, 542, 650, 651, 726, 736, 842, 852], "permittivity_that_each_adds": [0.96, 0.11, 0.01, 2.28, 0.04, 0.59, 0.02, 0.02, 0.14, 0.35, 0.06, 0.88, 0.05, 0.35, 0.75, 0.05, 0.02, 0.01, 0.09, 0.07, 0.03, 0.01, 0.03, 0.02, 0.14, 0.21, 0.13, 0.02, 0.06, 0.03, 0.0, 0.11, 0.02, 0.01, 0.29, 0.13, 0.02, 0.04, 0.02], "other_optical_frequencies_cm-1": [58, 59, 68, 77, 89, 93, 102, 105, 116, 117, 125, 136, 142, 149, 149, 167, 185, 188, 191, 202, 231, 242, 278, 279, 388, 395, 404, 406, 516, 525, 634, 636, 746, 757, 844, 850], "highest_polar_longitudinal_frequency_cm-1": 865}, "structure": {"cell": {"a": 5.236, "b": 6.554, "c": 13.296, "beta": 111.76}, "sites": [["Sr", "4e", 0.2867, 0.2217, 0.7691], ["Cu", "2a", 0, 0, 0], ["Se", "4e", 0.4223, 0.7508, 0.928], ["Cl", "4e", 0.0807, 0.6423, 0.1158], ["O", "4e", 0.1224, 0.6081, 0.3858], ["O", "4e", 0.3665, 0.5965, 0.8223], ["O", "4e", 0.3771, 0.0659, 0.1024]], "relaxed_in": "r²SCAN", "starting_structure": "a calculated one from the Materials Project"}, "ground_state": {"method": "r²SCAN", "program": "dft", "energy_above_hull_meV_per_atom": 4, "magnetic_order": "antiferromagnetic"}, "notes_on_the_results": {"notes": ["Of the 8.15 that the ions add to the mean permittivity, 2.28 comes from the vibration at 81 cm⁻¹ (kinetic energy 43% Sr, 27% Cl and 16% O), 0.96 from that at 51 cm⁻¹ (30% Cl, 22% Se, 22% O and 21% Sr) and 0.88 from that at 136 cm⁻¹ (47% Sr, 16% Cu, 15% Cl and 15% O). The polar vibrations' mean frequency, weighted by what each adds and taken over inverse squares, is 92 cm⁻¹.", "The lowest optical vibration's kinetic energy is 30% Cl, 22% Se, 22% O and 21% Sr, and the highest one's 86% O and 14% Se.", "The structure's symmetry forbids piezoelectricity.", "For comparison, the crystal was relaxed again and calculated wholly in PBEsol, with a U of 7 eV on Cu. Its volume there is 2.0% smaller. Its gap on the k-mesh is then 1.65 eV. That gives a mean electronic permittivity of 3.92 and a static one of 14.7, with the lowest vibration at 45 cm⁻¹. That relaxation, and any run in PBEsol with phonons or Berry phases, count in this record's times, but not in its values.", "The remaining notes are on the crystal's structure and ground state.", "Without a U, the gap in r²SCAN of a compound with moments on an open d shell can be several times too narrow."]}, "run_times": {"this_property": ["r²SCAN finite-difference Γ-point phonons with their ground state (52 atoms, 24 k-points, spin-polarised): 28 min on 16 vCPUs (AMD EPYC).", "r²SCAN single point with Berry-phase polarisation, 79 runs (52 atoms, 48 k-points, spin-polarised): 55 s to 5.7 min each on 16 vCPUs, summing to 3.1 h.", "HSE06 single point (52 atoms, 8 k-points, spin-polarised): 49 s on 16 vCPUs (AMD EPYC).", "HSE06 DFPT permittivity and Born charges with their ground state (52 atoms, 8 k-points, further k-points of its own for the field's response, spin-polarised): 27 min on 32 vCPUs (Intel Xeon).", "PBEsol+U single point, 3 runs (52 atoms, spin-polarised): from 10 s to 38 s (both of those: 16 k-points) on 16 vCPUs, summing to 73 s.", "PBEsol+U search for the lowest filling of the orbitals (52 atoms, 4 k-points, spin-polarised, light settings): 94 s on 4 vCPUs (Intel Xeon).", "PBEsol+U relaxation (52 atoms, 16 k-points, spin-polarised, 8 steps): 27 s on 16 vCPUs (AMD EPYC).", "PBEsol+U single point with band energies, 3 runs (52 atoms, 63 k-points, spin-polarised): from 89 s (bands at 34 k-points) to 3.8 min (bands at 93 k-points) on 16 vCPUs, summing to 7.2 min.", "PBEsol+U DFPT Γ-point phonons, permittivity and Born charges with their ground state (52 atoms, 24 k-points, further k-points of its own for the field's response, spin-polarised): 29 min on 16 vCPUs (AMD EPYC).", "PBEsol+U DFPT Γ-point phonons with their ground state (52 atoms, 72 k-points, spin-polarised): 37 min on 16 vCPUs (AMD EPYC).", "Together these used 92 vCPU-hours."]}}